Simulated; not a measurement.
{"formula": "Li3Ni2SbO6", "space_group": "C2/m", "property": "Mössbauer parameters", "of": {"nucleus": "121Sb"}, "method": {"name": "r²SCAN", "program": "dft", "known_error": "In our tests its isomer shifts missed 16 measured ones by 0.5 mm/s on average, and its quadrupole couplings missed 83 measured ones of various elements, three of them Sb's, by 10% in the median."}, "notes": ["Those differ slightly, which adds to the error of any difference between the runs, and can by itself fail a check.", "The parameters are for atoms at rest. Velocities are for the γ ray of 37.13 keV. They are calculated without the U, on the structure and in the magnetic order that r²SCAN+U gave. The coupling is eQVzz, for the ground level's tabulated quadrupole moment Q of −543 mb (Stone, IAEA, INDC(NDS)-0833, 2021).", "The hyperfine field rests on the calculated magnetic order, leaves out its orbital and dipolar parts, and isn't given as a value. At Sb in Pd₂MnSb it was 15% too large (Phys. Rev. C 13, OSTI 7362589).", "The isomer shift is against InSb, from the density at the nucleus by a straight line that is fitted to the measured shifts of 16 sites. In our tests that line put InSb itself at +0.47 mm/s, and not at zero. How well it ranks similar crystals hasn't been tested.", "Spin–orbit coupling is left out, which can move the gradients at and beside Sb. In our tests it moved some heavy elements' by next to nothing, and Bi's in Bi₂Se₃ by over half.", "The gradients are those of the magnetic state, whose order, uneven filling of the orbitals or slight distortion can give a site a gradient or an asymmetry that the structure's symmetry forbids.", "The remaining notes are on the crystal's structure and ground state.", "In our tests on oxides of divalent Mn or Ni, the gap in r²SCAN with a U was mostly too narrow, by up to 1.8 eV.", "r²SCAN+U can choose the wrong magnetic order, or give one to a crystal that really has none."], "caution": "The crystal's structure or ground state is in some doubt; see the notes after the results.", "structure": {"cell": {"a": 5.181, "b": 8.964, "c": 5.135, "beta": 109.74}, "sites": [["Li", "2a", 0, 0, 0], ["Li", "4g", 0, 0.3248, 0], ["Ni", "4h", 0, 0.1664, 0.5], ["Sb", "2d", 0, 0.5, 0.5], ["O", "4i", 0.2578, 0, 0.7287], ["O", "8j", 0.237, 0.3404, 0.7333]], "relaxed_in": "r²SCAN+U (U = 2.4 eV on Ni)", "starting_structure": "a measured one from the Crystallography Open Database"}, "values": {"sites": {"Sb": {"isomer_shift_mm_per_s": 7.32, "quadrupole_coupling_mm_per_s": 1.07, "Vzz_1e21_V_per_m2": -2.44, "asymmetry": 0.79, "Vzz_axis": "at 18° to its shortest bond (to O)", "contact_hyperfine_field_T": null}}}, "ground_state": {"method": "r²SCAN+U", "program": "dft", "energy_above_hull_meV_per_atom": 0, "magnetic_order": "antiferromagnetic"}, "notes_on_the_results": {"notes": ["At Sb the calculation gives a contact hyperfine field of zero.", "By Löwdin's projections, Sb's valence shell holds 1.02 s and 1.87 p electrons, of which the p orbital along the axis of Vzz holds 0.62 electrons, and the two across it 0.62 each on average. These counts move charge from anions to cations, so they compare only between sites with like neighbours, and to about 0.03 electron. In our tests an imbalance of under 0.2 electron followed the gradient poorly. In a few test crystals an s electron was worth about −19 mm/s of shift, and a p electron +1.", "The remaining notes are on the crystal's structure and ground state.", "Learned potentials relaxed some other structures of this formula and put them higher, and DFT didn't calculate them, so one may still be lower."]}, "run_times": {"this_property": ["r²SCAN single point, 2 runs (24 atoms, spin-polarised): 12 s (48 k-points) and 24 s (192 k-points) on 16 vCPUs (AMD EPYC).", "r²SCAN single point with electric field gradients (24 atoms, 192 k-points, spin-polarised): 31 s on 16 vCPUs (AMD EPYC).", "r²SCAN single point (24 atoms, 192 k-points, spin-polarised): 36 s on 16 vCPUs (AMD EPYC).", "Together these used 27 vCPU-minutes."]}}